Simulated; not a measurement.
{"property": "capture of carriers at a defect's level", "host": "β-Si₃N₄", "formula": "Si3N4", "space_group": "P6_3/m", "defect": "Rh on a site of Si", "symbol": "Rh_Si", "level": "(-2/-3)", "method": "Every value is calculated by DFT, and not measured, in our plane-wave PAW DFT code. Each is under its method's name: the screened hybrid HSE06; DD-r²SCAN, which is r²SCAN with a share of 1/ε∞ = 0.248 of unscreened exact exchange; the middle-range hybrid HISS; or plain r²SCAN, whose gap is too narrow. The cell has 168 sites, on r²SCAN's lattice, with one mean-value k-point and smooth cutoffs centred on 480 eV (HSE06 and HISS) and 510 eV (DD-r²SCAN and r²SCAN). Each charge's start came from a search of many sites, shapes and spins in r²SCAN and HSE06. HSE06 relaxed those starts. To find two states that a downhill path joins, one charge's structure is then given the other charge and relaxed. Each method relaxed both states at those spins, and followed each along the line through the minima, with closed shells kept unpolarised. Lower electronic states were searched for at both minima's structures, and not at the other points. The points take a looser SCF tolerance than the default, which moved a test's energy by under 0.2 meV. Where the carrier leaves its orbital on the defect, the difference of the two curves is extended as a straight line. Levels have Kumagai and Oba's correction (Phys. Rev. B 89, 195205), and count from that method's own band edges. The ions beyond the cell are added, as a second vibration that a point charge displaces, to the relaxation energies, Huang–Rhys factors, light, barriers and cross-sections. Cross-sections follow Alkauskas, Yan and Van de Walle (Phys. Rev. B 90, 075202), on each method's anharmonic curves. All take HSE06's electron–phonon coupling with the bands within 26 meV of the edge, uncorrected for the cell's charge, and a point charge's Sommerfeld factor at HSE06's harmonic mean mass. That analysis is by our own code. There is no spin–orbit coupling, dispersion term, vibrational entropy or narrowing of the gap by vibrations.", "lab_check": {"result": "This kind missed most of the marks that were set before it was compared with measurements. Only its levels passed. The figures are HSE06's, mostly for Si, Ge and GaN, and no gate oxide or silicon nitride was checked.", "levels": "Passed in HSE06 and DD-r²SCAN, and missed in the other two. 55 of 57 were found, and missed by 0.13 eV on average (10% of the gap), and by up to 0.67. DD-r²SCAN's missed by 0.13, HISS's by 0.18 and r²SCAN's by 0.28. Differences within a host missed by 0.14 eV, which is 90% of their mean size, though those over 0.2 eV had the right sign in 93% of pairs. The only three in oxides (Ga₂O₃ and ZnO) were all about 0.4 eV too shallow (34 to 71% of their depth). HSE06's gaps of GaN and AlN are 8% too narrow, and the other hybrids' 5 to 16% too wide. Oxides' gaps may be further off.", "relaxation_energies": "Missed. 20 were too large by 0.17 eV on average (53% of the measured mean), as an offset and not a factor, and the other hybrids' were larger still. In GaN about 0.07 eV of that comes from how the measured ones are defined. Changes within a host were good to 28%, and those over 0.1 eV had the right sign in 96% of pairs. Ten phonon energies were 37% too low, largely as they leave out the ions beyond the cell.", "light": "Missed. All 16 energies were too low, by 0.45 eV on average (17%; DD-r²SCAN's missed by 12% and HISS's by 11%) and by up to 1.3 in ZnO, though changes over 0.2 eV within a host all had the right sign. Ten widths in GaN were within 11% on average, but their order was unreliable.", "cross_sections": "Missed badly. 30 of 44 got a value. The 16 that release under three times their relaxation energy were off by a median factor of 10, and by up to 10⁵. The other 14 were off by a median factor of about 6,000, and by up to 10¹⁰ or more, nearly all too low, as were all 7 at attractive centres.", "barriers": "Missed. The cross-sections' own had a value for only 11, which missed by 0.02 eV on average, or as much as their size. Of the 16 classical barriers on the curves, 8 were under 0.1 eV, and the rest were 0.12 to 2.3 eV. So a high barrier or a small cross-section here doesn't show that the real capture is slow."}, "known_error": "A random sample, of 69 levels of 25 defects, was repeated in HSE06 in a cell about twice as large, at one k-point. In gaps over 2 eV the levels moved by 0.3% of the gap on average, the relaxation energies by 1.5% of their mean and the barriers by 5% of theirs. In narrower gaps those were 1.3%, 7% and 27%, the last mostly in a few cases. Cross-sections typically moved under twofold, but at worst by over 10⁵ (in Ge). By the later, fuller set of those repeats, about one in nine distances between the minima, and one in seven Huang–Rhys factors, moved by 10% or more. Searching 26 crossings in all coordinates changed their barriers by about 20% of their mean, and lowered 5 by over 0.1 eV. In a small cell, VASP's HSE06 repeated 172 sums of the two relaxation energies to 0.3% of their mean in the wider gaps, and to 0.5% in the narrower. In one more it ended in another electronic state, and was 55% higher. A barrier that rests on an extended curve is rough. Searching 47 defects again, with three times the random moves, found a state that was over 0.1 eV lower at 5 of their 154 stable charges (3%), all in oxides.", "definitions": "Q is the mass-weighted distance along the straight line from the higher charge's minimum (x = 0) to the lower's (x = 1). A charge's relaxation energy is its energy at the other's structure above its own minimum. Its phonon energy is from the cell's curvature along Q about that minimum, and its Huang–Rhys factor counts the phonons in its relaxation. A barrier on the curves is the least classical energy at which the two states meet, with the carrier at its band's edge. Tunnelling or a crossing off the line can make a real activation energy far lower, and a repulsive centre's field adds to it. Marcus's is (released − λ)²/4λ, for the mean relaxation energy λ, where the two are within twofold. A capture is inverted if it releases more than the final charge's relaxation energy. Light's energies are vertical ones, between the level and that band's edge. They're given where they lie in the gap and both charges keep the carrier on the defect, and don't show that it glows. A width is at half height, for a Gaussian. It takes one vibration along the line for all those in the cell, and so is narrower than they would give wherever soft and stiff ones both take part. A cross-section is for direct capture by many phonons alone, into one final structure, and is the coefficient over √(3kT/m), with the density-of-states mass. It leaves out capture through excited or hydrogen-like states, other vibrations, Auger capture and light, so a real one can be far larger. The carrier is taken to be in its band, though many oxides trap holes by themselves. A host's atom between the sites, with an empty site beside it, has sometimes just swung aside by about 1 Å, with its bonds whole. A small v is a vacancy.", "notes_with_values_in_HSE06_unless_they_name_another_method": ["Some of these results are doubtful; see the notes after them."], "band_gap_eV": {"HSE06": 5.77, "DD-r²SCAN": 6.95, "HISS": 6.62, "r²SCAN": 4.99}, "level_above_valence_band_eV": {"HSE06": 4.89, "DD-r²SCAN": 5.63, "HISS": 5.59, "r²SCAN": 4.2}, "distance_between_the_minima_u½Å": {"HSE06": 5.27, "DD-r²SCAN": 2.86, "HISS": 2.65, "r²SCAN": 6.34}, "longest_move_of_an_atom_Å": {"HSE06": 0.57, "DD-r²SCAN": 0.25, "HISS": 0.23, "r²SCAN": 0.73}, "part_of_each_relaxation_energy_from_ions_beyond_the_cell_eV": 0.21, "states": [{"charge": -2, "net_spin_μB": 3, "structure_in_HSE06": "One Rh lies on a 4-fold site of Si, with 4 N at 2.00 to 2.07 Å.", "relaxation_energy_eV": {"HSE06": 1.34, "DD-r²SCAN": 0.79, "HISS": 0.78, "r²SCAN": 1.65}, "phonon_energy_meV": {"HSE06": 22, "DD-r²SCAN": 25, "HISS": 26, "r²SCAN": 24}, "Huang_Rhys_factor": {"HSE06": 52.0, "DD-r²SCAN": 25.0, "HISS": 23.0, "r²SCAN": 62.0}}, {"charge": -3, "net_spin_μB": 2, "structure_in_HSE06": "One Rh lies 0.41 Å from a 4-fold site of Si, with 4 N at 2.02 to 2.16 Å and 1 Si at 2.60 Å.", "relaxation_energy_eV": {"HSE06": 0.7, "DD-r²SCAN": 0.7, "HISS": 0.7, "r²SCAN": 0.75}, "phonon_energy_meV": {"HSE06": 19, "DD-r²SCAN": 23, "HISS": 24, "r²SCAN": 23}, "Huang_Rhys_factor": {"HSE06": 28.0, "DD-r²SCAN": 23.0, "HISS": 22.0, "r²SCAN": 25.0}}], "electron_capture": {"reaction": "Rh_Si(-2) + e⁻ → Rh_Si(-3)", "centre": "repulsive", "energy_released_eV": {"HSE06": 0.88, "DD-r²SCAN": 1.32, "HISS": 1.04, "r²SCAN": 0.79}, "barrier_rests_on_an_extended_curve_in": "HSE06 and DD-r²SCAN", "barrier_on_the_curves_eV": {"HSE06": 0.02, "HISS": 0.05, "r²SCAN": 0.0}, "Marcus's_barrier_eV": {"HSE06": 0.0, "DD-r²SCAN": 0.11, "HISS": 0.03}, "emitted_light_eV": {"HSE06": 0.18, "DD-r²SCAN": 0.62, "HISS": 0.34}, "its_width_at_0_K_eV": {"DD-r²SCAN": 0.45}, "absorbed_light_that_frees_the_carrier_eV": {"HSE06": 2.21, "DD-r²SCAN": 2.12, "HISS": 1.82, "r²SCAN": 2.44}, "doubts_on_the_cross_section": "A point charge overstates the repulsion of so heavy or weakly screened a carrier.", "direct_multiphonon_cross_section_at_300_K_cm²": {"HSE06": 5.8e-21, "r²SCAN": 1.4e-20}, "in_HSE06": {"coupling_eV_per_u½Å": 0.0036, "coupling_taken_at": "Rh_Si(-3)", "Sommerfeld_factor_at_300_K": 1.1e-05, "coefficient_at_300_K_cm³_per_s": 8e-14, "cross_section_cm²": {"150 K": 1.8e-22, "450 K": 2.9e-20}, "its_activation_energy_near_300_K_eV": 0.11}}, "hole_capture": {"reaction": "Rh_Si(-3) + h⁺ → Rh_Si(-2)", "centre": "attractive", "energy_released_eV": {"HSE06": 4.89, "DD-r²SCAN": 5.63, "HISS": 5.59, "r²SCAN": 4.2}, "barrier_rests_on_an_extended_curve_in": "HSE06, DD-r²SCAN, HISS and r²SCAN", "barrier_on_the_curves_eV": {"HSE06": "over 2.5", "DD-r²SCAN": "over 2.5", "HISS": "over 2.5"}, "Marcus's_barrier_eV": {"HSE06": "over 2.5", "DD-r²SCAN": "over 2.5", "HISS": "over 2.5"}, "emitted_light_eV": {"HSE06": 3.55, "DD-r²SCAN": 4.84, "HISS": 4.81, "r²SCAN": 2.55}, "its_width_at_0_K_eV": {"HSE06": 0.5, "DD-r²SCAN": 0.49, "HISS": 0.49, "r²SCAN": 0.49}, "absorbed_light_that_frees_the_carrier_eV": {"HSE06": 5.59, "DD-r²SCAN": 6.33, "HISS": 6.29, "r²SCAN": 4.95}, "doubts_on_the_cross_section": "In HSE06 the capture releases over three times its relaxation energy, where one vibration gives far too little, and other routes usually take over. An attractive centre often captures much faster through its hydrogen-like states.", "direct_multiphonon_cross_section_at_300_K_cm²": {"HSE06": "under 1e-24", "r²SCAN": "under 1e-24"}, "in_HSE06": {"coupling_eV_per_u½Å": 0.0068, "coupling_taken_at": "Rh_Si(-2)", "Sommerfeld_factor_at_300_K": 62.0}}, "agreement_between_methods": {"the_level_lies": {"in the gap's upper half": "HSE06, DD-r²SCAN, HISS and r²SCAN"}, "the_lower_barrier_on_the_curves_is": {"the electron's": "HSE06, DD-r²SCAN, HISS and r²SCAN"}, "the_electron's_capture_is": {"inverted": "HSE06, DD-r²SCAN, HISS and r²SCAN"}, "the_hole's_capture_is": {"inverted": "HSE06, DD-r²SCAN, HISS and r²SCAN"}, "range_of_λ_among_the_hybrids_as_percent_of_its_mean": 33}, "atoms_in_HSE06": {"orbital_that_takes_the_carrier": "By Löwdin's projections at x = 0.4 and one k-point, which can make like atoms differ, it has 66% on Rh1 (mostly d), 6% on N2 (mostly p) and 5% on N3 (mostly p), and 1% on the half of the atoms that is furthest from the defect.", "bonds_and_near_distances_that_change_most_Å_from_-2_to_-3": ["N1–Rh1 1.997 → 2.161", "N2–Rh1 2.041 → 2.151", "N6–Si1 1.751 → 1.808", "Si3–N8 1.748 → 1.793", "Si2–N7 1.742 → 1.774", "N5–Si4 1.709 → 1.682"], "columns": "atom | place at x = 0, in Å from the defect's middle | move to x = 1, in Å | moments at x = 0 and 1, in μB | Bader charges likewise", "nearest_atoms": ["Rh1 | 0.00 0.00 0.00 | 0.04 0.33 0.28 | 2.05 1.44 | 0.90 0.49", "N1 | -0.39 -1.96 0.00 | 0.03 0.18 0.01 | 0.16 0.08 | -2.16 -2.22", "N2 | 0.81 0.71 -1.73 | -0.03 -0.06 0.02 | 0.12 0.04 | -2.20 -2.27", "N3 | 0.81 0.71 1.74 | 0.40 -0.36 0.19 | 0.12 0.08 | -2.20 -2.23", "N4 | -1.88 0.87 0.00 | -0.06 -0.06 -0.05 | 0.12 0.06 | -2.20 -2.23", "Si1 | -0.13 0.14 2.95 | 0.00 -0.07 -0.09 | 0.03 0.01 | 3.19 3.12", "Si2 | -1.98 -2.38 0.00 | 0.07 0.08 0.00 | 0.03 0.01 | 3.20 3.18", "Si3 | 3.24 -1.11 1.45 | -0.04 0.03 0.01 | 0.01 0.01 | 3.19 3.17", "N5 | 3.51 0.59 1.44 | 0.09 0.01 -0.03 | 0.00 0.01 | -2.40 -2.40", "N6 | 0.66 0.63 4.44 | -0.05 -0.01 -0.02 | 0.01 0.00 | -2.40 -2.39", "N7 | -1.90 -4.12 -0.01 | 0.06 0.05 -0.01 | 0.01 0.01 | -2.40 -2.40", "N8 | 4.83 -1.83 1.46 | -0.01 0.01 -0.01 | 0.00 0.00 | -2.40 -2.39", "Si4 | 5.08 1.27 1.44 | 0.06 0.01 -0.02 | 0.00 0.00 | 3.19 3.19"]}, "curves_in_HSE06": {"columns": "x | Q in u½Å | the cell's energy in eV above its own minimum, of Rh_Si(-2) | of Rh_Si(-3). Brackets mark a point that the curve leaves out, as one charge's electrons are changing their state there or before it, and a dash one that wasn't obtained.", "points": ["-1.05 | -5.55 | 2.603 | –", "-0.80 | -4.20 | 1.414 | –", "-0.55 | -2.90 | 0.627 | –", "-0.32 | -1.66 | 0.189 | (0.918)", "0.00 | 0.00 | 0.000 | 0.495", "0.20 | 1.05 | 0.059 | 0.338", "0.40 | 2.11 | 0.215 | 0.222", "0.60 | 3.16 | 0.444 | 0.122", "0.80 | 4.22 | 0.744 | 0.038", "1.00 | 5.27 | 1.129 | 0.000", "1.41 | 7.41 | 2.280 | 0.273", "1.58 | 8.33 | 2.959 | 0.625", "1.82 | 9.61 | (4.103) | 1.401", "2.10 | 11.05 | – | 2.503"]}, "host_crystal": {"primitive_cell_Å": ["0.0000 0.0000 -2.9061", "3.8027 -6.5865 0.0000", "-7.6055 0.0000 0.0000"], "supercell_matrix": [[0, 2, 1], [0, 1, -1], [-4, -1, 0]], "nearest_image_Å": 13.2, "means_over_directions_in_r²SCAN": {"optical_permittivity": 4.02, "static_permittivity": 7.75, "mean_longitudinal_optical_phonon_meV": 130}, "masses_of_one_band_and_valley_in_HSE06": {"electron": {"density_of_states": 0.71, "harmonic_mean": 0.47}, "hole": {"density_of_states": 1.0, "harmonic_mean": 0.96}}}, "notes_on_the_results": {"notes_with_values_in_HSE06_unless_they_name_another_method": ["At the other charge's structure Rh_Si(-2) has a lower electronic state than the one whose values are given: by 0.15 eV in r²SCAN (net spin 1 μB).", "This Rh_Si(-3) lies 0.16 eV above the lowest that was found at that charge, which has a net spin of 0 μB against this one's 2. The level between the two charges' lowest states is at 4.73 eV from the valence band's edge.", "Rh_Si(-3) is never the lowest charge (a negative U), by at least 0.02 eV: -2 and -4 are equal at 4.71 eV from the valence band's edge.", "One carrier changes the net spin by only 1 μB, so no single capture joins the two charges' lowest states.", "In DD-r²SCAN and HISS an atom ended over 0.25 Å from its start, so the values are for another structure than HSE06's.", "In r²SCAN an atom moves by over 0.6 Å, so one straight vibration describes the change only roughly."]}, "run_times": ["HSE06 relaxation and search for lower electronic states in our DFT code, 4 runs (168 atoms): 28 to 51 s each on one H200.", "HSE06 in our DFT code: both charges' relaxations, the points of both curves, and the searches for lower electronic states (168 atoms): 233 s on one H200.", "HSE06 relaxation of the perfect supercell, and band edges in the primitive cell, in our DFT code (168 atoms): 27 s on one H200.", "HSE06 electron–phonon couplings with the band edges in our DFT code (168 atoms): 125 s on one H200.", "DD-r²SCAN in our DFT code: both charges' relaxations, the points of both curves, and the searches for lower electronic states (168 atoms): 269 s on one H200.", "DD-r²SCAN relaxation of the perfect supercell, and band edges in the primitive cell, in our DFT code (168 atoms): 17 s on one H200.", "HISS in our DFT code: both charges' relaxations, the points of both curves, and the searches for lower electronic states (168 atoms): 307 s on one H200.", "HISS relaxation of the perfect supercell, and band edges in the primitive cell, in our DFT code (168 atoms): 37 s on one H200.", "r²SCAN in our DFT code: both charges' relaxations, the points of both curves, and the searches for lower electronic states (168 atoms): 749 s on 32 vCPUs (Intel Xeon).", "r²SCAN relaxation of the perfect supercell, and band edges in the primitive cell, in our DFT code (168 atoms): 12 s on 32 vCPUs (AMD EPYC)."]}